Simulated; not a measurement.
{"material": "amorphous Zr₀.₈Nb₀.₂O₂.₁ on GaN", "family": "amorphous insulators on GaN and silicon carbide", "design": {"channel": "GaN", "host": "Zr", "guest": "Nb", "share": 0.2, "nitrogen": 0}, "what": "one periodic stack of partly crystallised Zr₀.₈Nb₀.₂O₂.₁ and GaN(0001), with two interfaces", "formula": "Ga120Nb6Zr24H18N120O72", "method": "Quenched from the melt with the learned potential PET-MAD, and partly relaxed in r²SCAN with the channel's inner planes held. The barriers use this stack's line-up, HSE06 edges for the channel, and dielectric-dependent PBE0 edges for the vibrating glass. The channel is two mirrored halves, whose backs are capped with hydrogen and face each other across a gap.", "check_against_measurements": {"summary": "Barriers for holes were compared with 18 photoemission values from three groups, mostly of simple oxides on GaN. A change of insulator within one group's values was 0.63 eV off, against 1.03 eV for predicting no change, but among the metal oxides alone it was hardly better than predicting no change. Barriers for electrons failed the same check (1.6 eV off, no better than no change), and oxynitrides, the interface's own dipole and the other properties are unchecked.", "properties": {"barrier for holes": {"bar": "missed, with an error in a change of 0.63 eV, where 0.5 was allowed and predicting no change gives 1.03", "least_change_taken_as_resolved": "0.65 eV"}}, "failed": {"barrier for electrons": "an error in a change of 1.63 eV, against a bar of 0.50 and 1.60 for predicting no change"}}, "known_limit": "Against 12 measured cases on GaN and SiC, ten of this method's conduction edges were within about 0.8 eV, as often high as low. MgO's was about 3 eV too low, and that of an oxide of Al and Ti 1.5 eV too high. So a change in the barrier for electrons between insulators was no better than predicting none.", "caveats": ["By our own rule, a cell is partly crystallised if its cations' strongest Bragg peak is over half a perfect crystal's. Glassy ones have 0.15 to 0.4 of it, and some lie between.", "The hybrid's gaps of these glasses can miss those of real films by about 2 eV either way. Silica's is 9.9 eV against a measured 8.9 (Afanas'ev and Stesmans, 2000), and MgO's barriers on GaN are 2.3 eV for holes and 0.1 for electrons, against a measured 1.2 and 2.8 (Supardan and colleagues, 2019)."], "against_photoemission": "This very pair wasn't compared. In the check's ZrO₂ on GaN, the insulator's conduction edge over the channel's valence edge is 0.32 eV below one group's measured value, and the barrier for holes is 0.75 eV above one group's measured value. This design may miss by another amount.", "quench_ps": 13.8, "partly_crystallised": true, "strongest_bragg_peak_of_the_cations": 0.574, "barriers_ev": {"electrons": 0.833, "holes": 1.281}, "r2scan_gap_at_one_k_point_ev": 2.405, "largest_force_left_ev_angstrom": 0.042, "structure_from_learned_potential": {"lattice_angstrom": [[9.567, 5.524, 0.0], [-9.567, 5.524, 0.0], [0.0, 0.0, 44.59]], "sites_fractional": [["Ga", 0.9982, 0.5054, 0.6278], ["Ga", 0.1644, 0.8355, 0.6292], ["Ga", 0.9998, 0.0016, 0.6295], ["Ga", 0.1685, 0.3342, 0.6271], ["Ga", 0.3289, 0.6664, 0.6303], ["Ga", 0.332, 0.1662, 0.6304], ["Ga", 0.4973, 0.5007, 0.6275], ["Ga", 0.6647, 0.8317, 0.6309], ["Ga", 0.4979, 0.999, 0.6302], ["Ga", 0.6655, 0.3309, 0.6297], ["Ga", 0.8274, 0.6667, 0.6301], ["Ga", 0.8301, 0.1654, 0.6287], ["N", 0.1644, 0.6695, 0.6143], ["N", 0.3325, 0.9999, 0.6151], ["N", 0.1659, 0.1657, 0.6144], ["N", 0.3326, 0.5034, 0.6141], ["N", 0.4993, 0.832, 0.6162], ["N", 0.4989, 0.3327, 0.6158], ["N", 0.665, 0.6684, 0.6145], ["N", 0.8311, 0.9986, 0.6157], ["N", 0.6648, 0.1656, 0.6145], ["N", 0.8294, 0.5013, 0.615], ["N", 0.9953, 0.8322, 0.6155], ["N", 0.9971, 0.3351, 0.6151], ["Ga", 0.1668, 0.6673, 0.5709], ["Ga", 0.3335, 0.9999, 0.5714], ["Ga", 0.1668, 0.1661, 0.5709], ["Ga", 0.3335, 0.5013, 0.5707], ["Ga", 0.5002, 0.8332, 0.5719], ["Ga", 0.4998, 0.3327, 0.5714], ["Ga", 0.6671, 0.6675, 0.571], ["Ga", 0.8328, 0.9993, 0.5715], ["Ga", 0.6664, 0.1666, 0.5711], ["Ga", 0.8326, 0.5003, 0.5712], ["Ga", 0.9994, 0.833, 0.5715], ["Ga", 0.9993, 0.3335, 0.5711], ["N", 0.0, 0.5, 0.5566], ["N", 0.1667, 0.8333, 0.5566], ["N", 0.0, 0.0, 0.5566], ["N", 0.1667, 0.3333, 0.5566], ["N", 0.3333, 0.6667, 0.5566], ["N", 0.3333, 0.1667, 0.5566], ["N", 0.5, 0.5, 0.5566], ["N", 0.6667, 0.8333, 0.5566], ["N", 0.5, 0.0, 0.5566], ["N", 0.6667, 0.3333, 0.5566], ["N", 0.8333, 0.6667, 0.5566], ["N", 0.8333, 0.1667, 0.5566], ["Ga", 0.0, 0.5, 0.5127], ["Ga", 0.1667, 0.8333, 0.5127], ["Ga", 0.0, 0.0, 0.5127], ["Ga", 0.1667, 0.3333, 0.5127], ["Ga", 0.3333, 0.6667, 0.5127], ["Ga", 0.3333, 0.1667, 0.5127], ["Ga", 0.5, 0.5, 0.5127], ["Ga", 0.6667, 0.8333, 0.5127], ["Ga", 0.5, 0.0, 0.5127], ["Ga", 0.6667, 0.3333, 0.5127], ["Ga", 0.8333, 0.6667, 0.5127], ["Ga", 0.8333, 0.1667, 0.5127], ["N", 0.1667, 0.6667, 0.4984], ["N", 0.3333, 1.0, 0.4984], ["N", 0.1667, 0.1667, 0.4984], ["N", 0.3333, 0.5, 0.4984], ["N", 0.5, 0.8333, 0.4984], ["N", 0.5, 0.3333, 0.4984], ["N", 0.6667, 0.6667, 0.4984], ["N", 0.8333, 1.0, 0.4984], ["N", 0.6667, 0.1667, 0.4984], ["N", 0.8333, 0.5, 0.4984], ["N", 0.0, 0.8333, 0.4984], ["N", 1.0, 0.3333, 0.4984], ["Ga", 0.1667, 0.6667, 0.4545], ["Ga", 0.3333, 1.0, 0.4545], ["Ga", 0.1667, 0.1667, 0.4545], ["Ga", 0.3333, 0.5, 0.4545], ["Ga", 0.5, 0.8333, 0.4545], ["Ga", 0.5, 0.3333, 0.4545], ["Ga", 0.6667, 0.6667, 0.4545], ["Ga", 0.8333, 1.0, 0.4545], ["Ga", 0.6667, 0.1667, 0.4545], ["Ga", 0.8333, 0.5, 0.4545], ["Ga", 0.0, 0.8333, 0.4545], ["Ga", 1.0, 0.3333, 0.4545], ["N", 0.0, 0.5, 0.4401], ["N", 0.1667, 0.8333, 0.4401], ["N", 0.0, 0.0, 0.4401], ["N", 0.1667, 0.3333, 0.4401], ["N", 0.3333, 0.6667, 0.4401], ["N", 0.3333, 0.1667, 0.4401], ["N", 0.5, 0.5, 0.4401], ["N", 0.6667, 0.8333, 0.4401], ["N", 0.5, 0.0, 0.4401], ["N", 0.6667, 0.3333, 0.4401], ["N", 0.8333, 0.6667, 0.4401], ["N", 0.8333, 0.1667, 0.4401], ["Ga", 0.0, 0.5, 0.3963], ["Ga", 0.1667, 0.8333, 0.3963], ["Ga", 0.0, 0.0, 0.3963], ["Ga", 0.1667, 0.3333, 0.3963], ["Ga", 0.3333, 0.6667, 0.3963], ["Ga", 0.3333, 0.1667, 0.3963], ["Ga", 0.5, 0.5, 0.3963], ["Ga", 0.6667, 0.8333, 0.3963], ["Ga", 0.5, 0.0, 0.3963], ["Ga", 0.6667, 0.3333, 0.3963], ["Ga", 0.8333, 0.6667, 0.3963], ["Ga", 0.8333, 0.1667, 0.3963], ["N", 0.1667, 0.6667, 0.3819], ["N", 0.3333, 1.0, 0.3819], ["N", 0.1667, 0.1667, 0.3819], ["N", 0.3333, 0.5, 0.3819], ["N", 0.5, 0.8333, 0.3819], ["N", 0.5, 0.3333, 0.3819], ["N", 0.6667, 0.6667, 0.3819], ["N", 0.8333, 1.0, 0.3819], ["N", 0.6667, 0.1667, 0.3819], ["N", 0.8333, 0.5, 0.3819], ["N", 0.0, 0.8333, 0.3819], ["N", 1.0, 0.3333, 0.3819], ["H", 0.3333, 1.0, 0.359], ["H", 0.1667, 0.1667, 0.359], ["H", 0.3333, 0.5, 0.359], ["H", 0.5, 0.8333, 0.359], ["H", 0.6667, 0.6667, 0.359], ["H", 0.6667, 0.1667, 0.359], ["H", 0.8333, 0.5, 0.359], ["H", 0.0, 0.8333, 0.359], ["H", 1.0, 0.3333, 0.359], ["Ga", 0.9988, 0.497, 0.9988], ["Ga", 0.1642, 0.829, 0.9987], ["Ga", 0.0014, 0.9963, 0.0012], ["Ga", 0.1663, 0.3346, 0.0013], ["Ga", 0.3341, 0.6669, 0.0008], ["Ga", 0.334, 0.1679, 0.9984], ["Ga", 0.4963, 0.4948, 0.001], ["Ga", 0.6689, 0.8362, 0.0016], ["Ga", 0.5013, 0.0002, 0.9984], ["Ga", 0.6671, 0.3327, 0.9997], ["Ga", 0.8348, 0.6648, 0.0012], ["Ga", 0.834, 0.1653, 0.0001], ["N", 0.1646, 0.6621, 0.0141], ["N", 0.333, 0.9998, 0.0126], ["N", 0.1683, 0.1673, 0.0139], ["N", 0.3329, 0.5, 0.0152], ["N", 0.501, 0.8359, 0.0148], ["N", 0.5006, 0.3315, 0.0145], ["N", 0.6653, 0.6648, 0.0139], ["N", 0.836, 0.0014, 0.0149], ["N", 0.6671, 0.1657, 0.0136], ["N", 0.8332, 0.497, 0.0145], ["N", 0.0012, 0.8292, 0.0156], ["N", 0.9985, 0.3317, 0.0145], ["Ga", 0.166, 0.6659, 0.0578], ["Ga", 0.3333, 1.0, 0.0571], ["Ga", 0.1675, 0.1669, 0.0579], ["Ga", 0.3333, 0.5003, 0.0586], ["Ga", 0.5, 0.8342, 0.0583], ["Ga", 0.5001, 0.3328, 0.0581], ["Ga", 0.6666, 0.6663, 0.0581], ["Ga", 0.834, 0.0005, 0.0584], ["Ga", 0.6665, 0.1663, 0.0577], ["Ga", 0.8336, 0.4993, 0.0581], ["Ga", 0.0008, 0.8326, 0.0586], ["Ga", 0.9997, 0.3334, 0.0582], ["N", 0.0, 0.5, 0.0726], ["N", 0.1667, 0.8333, 0.0726], ["N", 0.0, 0.0, 0.0726], ["N", 0.1667, 0.3333, 0.0726], ["N", 0.3333, 0.6667, 0.0726], ["N", 0.3333, 0.1667, 0.0726], ["N", 0.5, 0.5, 0.0726], ["N", 0.6667, 0.8333, 0.0726], ["N", 0.5, 0.0, 0.0726], ["N", 0.6667, 0.3333, 0.0726], ["N", 0.8333, 0.6667, 0.0726], ["N", 0.8333, 0.1667, 0.0726], ["Ga", 0.0, 0.5, 0.1165], ["Ga", 0.1667, 0.8333, 0.1165], ["Ga", 0.0, 0.0, 0.1165], ["Ga", 0.1667, 0.3333, 0.1165], ["Ga", 0.3333, 0.6667, 0.1165], ["Ga", 0.3333, 0.1667, 0.1165], ["Ga", 0.5, 0.5, 0.1165], ["Ga", 0.6667, 0.8333, 0.1165], ["Ga", 0.5, 0.0, 0.1165], ["Ga", 0.6667, 0.3333, 0.1165], ["Ga", 0.8333, 0.6667, 0.1165], ["Ga", 0.8333, 0.1667, 0.1165], ["N", 0.1667, 0.6667, 0.1308], ["N", 0.3333, 1.0, 0.1308], ["N", 0.1667, 0.1667, 0.1308], ["N", 0.3333, 0.5, 0.1308], ["N", 0.5, 0.8333, 0.1308], ["N", 0.5, 0.3333, 0.1308], ["N", 0.6667, 0.6667, 0.1308], ["N", 0.8333, 1.0, 0.1308], ["N", 0.6667, 0.1667, 0.1308], ["N", 0.8333, 0.5, 0.1308], ["N", 0.0, 0.8333, 0.1308], ["N", 1.0, 0.3333, 0.1308], ["Ga", 0.1667, 0.6667, 0.1747], ["Ga", 0.3333, 1.0, 0.1747], ["Ga", 0.1667, 0.1667, 0.1747], ["Ga", 0.3333, 0.5, 0.1747], ["Ga", 0.5, 0.8333, 0.1747], ["Ga", 0.5, 0.3333, 0.1747], ["Ga", 0.6667, 0.6667, 0.1747], ["Ga", 0.8333, 1.0, 0.1747], ["Ga", 0.6667, 0.1667, 0.1747], ["Ga", 0.8333, 0.5, 0.1747], ["Ga", 0.0, 0.8333, 0.1747], ["Ga", 1.0, 0.3333, 0.1747], ["N", 0.0, 0.5, 0.1891], ["N", 0.1667, 0.8333, 0.1891], ["N", 0.0, 0.0, 0.1891], ["N", 0.1667, 0.3333, 0.1891], ["N", 0.3333, 0.6667, 0.1891], ["N", 0.3333, 0.1667, 0.1891], ["N", 0.5, 0.5, 0.1891], ["N", 0.6667, 0.8333, 0.1891], ["N", 0.5, 0.0, 0.1891], ["N", 0.6667, 0.3333, 0.1891], ["N", 0.8333, 0.6667, 0.1891], ["N", 0.8333, 0.1667, 0.1891], ["Ga", 0.0, 0.5, 0.233], ["Ga", 0.1667, 0.8333, 0.233], ["Ga", 0.0, 0.0, 0.233], ["Ga", 0.1667, 0.3333, 0.233], ["Ga", 0.3333, 0.6667, 0.233], ["Ga", 0.3333, 0.1667, 0.233], ["Ga", 0.5, 0.5, 0.233], ["Ga", 0.6667, 0.8333, 0.233], ["Ga", 0.5, 0.0, 0.233], ["Ga", 0.6667, 0.3333, 0.233], ["Ga", 0.8333, 0.6667, 0.233], ["Ga", 0.8333, 0.1667, 0.233], ["N", 0.1667, 0.6667, 0.2473], ["N", 0.3333, 1.0, 0.2473], ["N", 0.1667, 0.1667, 0.2473], ["N", 0.3333, 0.5, 0.2473], ["N", 0.5, 0.8333, 0.2473], ["N", 0.5, 0.3333, 0.2473], ["N", 0.6667, 0.6667, 0.2473], ["N", 0.8333, 1.0, 0.2473], ["N", 0.6667, 0.1667, 0.2473], ["N", 0.8333, 0.5, 0.2473], ["N", 0.0, 0.8333, 0.2473], ["N", 1.0, 0.3333, 0.2473], ["H", 0.3333, 1.0, 0.2702], ["H", 0.1667, 0.1667, 0.2702], ["H", 0.3333, 0.5, 0.2702], ["H", 0.5, 0.8333, 0.2702], ["H", 0.6667, 0.6667, 0.2702], ["H", 0.6667, 0.1667, 0.2702], ["H", 0.8333, 0.5, 0.2702], ["H", 0.0, 0.8333, 0.2702], ["H", 1.0, 0.3333, 0.2702], ["O", 0.9963, 0.1968, 0.718], ["O", 0.1486, 0.125, 0.8593], ["O", 0.4742, 0.6186, 0.7243], ["Zr", 0.5838, 0.7806, 0.8167], ["Zr", 0.523, 0.6667, 0.9367], ["O", 0.2029, 0.8939, 0.7269], ["O", 0.3116, 0.755, 0.735], ["O", 0.1602, 0.3446, 0.9594], ["O", 0.6112, 0.1088, 0.9021], ["O", 0.866, 0.8701, 0.8611], ["O", 0.6671, 0.3616, 0.9012], ["O", 0.711, 0.0233, 0.7223], ["O", 0.5128, 0.0107, 0.956], ["Zr", 0.9041, 0.823, 0.9307], ["O", 0.3474, 0.938, 0.7884], ["O", 0.3741, 0.5186, 0.9066], ["O", 0.4641, 0.4834, 0.9595], ["O", 0.2835, 0.195, 0.7332], ["Zr", 0.4461, 0.9847, 0.828], ["Zr", 0.171, 0.0169, 0.6968], ["O", 0.8157, 0.298, 0.8303], ["Zr", 0.8475, 0.9831, 0.703], ["O", 0.4402, 0.8164, 0.8463], ["O", 0.837, 0.163, 0.6712], ["O", 0.922, 0.4098, 0.902], ["Zr", 0.99, 0.3069, 0.9307], ["O", 0.8359, 0.1614, 0.9573], ["O", 0.1668, 0.3437, 0.6675], ["Zr", 0.8513, 0.1533, 0.8069], ["O", 0.8391, 0.6505, 0.9598], ["O", 0.6719, 0.8436, 0.96], ["Nb", 0.9689, 0.0615, 0.8783], ["Zr", 0.6906, 0.0021, 0.9269], ["Zr", 0.6586, 0.1424, 0.6985], ["O", 0.2556, 0.3858, 0.7643], ["O", 0.5173, 0.8232, 0.9115], ["O", 0.437, 0.6823, 0.7887], ["O", 0.9713, 0.2911, 0.7743], ["O", 0.1056, 0.2312, 0.9084], ["O", 0.9233, 0.1293, 0.8442], ["O", 0.8395, 0.3411, 0.7187], ["O", 0.8411, 0.9547, 0.9133], ["O", 0.1731, 0.8045, 0.9584], ["O", 0.0177, 0.9948, 0.7315], ["Zr", 0.7567, 0.2677, 0.8762], ["O", 0.3165, 0.151, 0.671], ["O", 0.6836, 0.8219, 0.6738], ["O", 0.2786, 0.9602, 0.8508], ["Zr", 0.3008, 0.3304, 0.9302], ["O", 0.5207, 0.0164, 0.6706], ["Nb", 0.2437, 0.0505, 0.8816], ["Zr", 0.8311, 0.4966, 0.9301], ["O", 0.9951, 0.5178, 0.6708], ["O", 0.3759, 0.2357, 0.8994], ["O", 0.0019, 0.9989, 0.6716], ["O", 0.5372, 0.1845, 0.7296], ["O", 0.3548, 0.2011, 0.9569], ["O", 0.8518, 0.1601, 0.8962], ["O", 0.9977, 0.9598, 0.962], ["O", 0.9803, 0.6195, 0.7252], ["O", 0.9516, 0.0499, 0.7839], ["Zr", 0.7422, 0.6688, 0.8697], ["O", 0.5128, 0.3228, 0.7815], ["O", 0.6469, 0.996, 0.8099], ["O", 0.0723, 0.9521, 0.9019], ["O", 0.1437, 0.6184, 0.7764], ["O", 0.039, 0.8095, 0.7781], ["O", 0.1335, 0.4928, 0.7226], ["Zr", 0.9622, 0.4587, 0.7557], ["O", 0.153, 0.8434, 0.671], ["O", 0.299, 0.6783, 0.6701], ["O", 0.2391, 0.5131, 0.8501], ["Nb", 0.6133, 0.6457, 0.6983], ["O", 0.341, 0.9965, 0.9118], ["Zr", 0.8142, 0.5002, 0.6968], ["Zr", 0.5087, 0.19, 0.928], ["O", 0.664, 0.3335, 0.9578], ["O", 0.771, 0.7889, 0.7273], ["Nb", 0.4789, 0.3022, 0.7408], ["Zr", 0.0957, 0.1997, 0.7543], ["Zr", 0.3168, 0.5831, 0.7538], ["O", 0.5052, 0.5302, 0.6683], ["O", 0.7949, 0.6412, 0.6719], ["Zr", 0.6746, 0.3669, 0.8131], ["O", 0.8904, 0.6585, 0.9008], ["O", 0.72, 0.514, 0.8416], ["O", 0.3641, 0.6897, 0.96], ["O", 0.6237, 0.475, 0.7198], ["Nb", 0.3584, 0.6415, 0.873], ["Zr", 0.1814, 0.7044, 0.6982], ["Zr", 0.3223, 0.8193, 0.9322], ["O", 0.6819, 0.6784, 0.9124], ["Nb", 0.2023, 0.8096, 0.7644], ["O", 0.6908, 0.3264, 0.671], ["Zr", 0.0231, 0.3506, 0.6895], ["Zr", 0.8903, 0.8524, 0.7669], ["O", 0.5603, 0.1854, 0.8404], ["O", 0.5594, 0.6665, 0.8551], ["O", 0.7405, 0.7707, 0.7973], ["O", 0.9724, 0.4641, 0.9573], ["O", 0.2452, 0.6866, 0.8975], ["O", 0.806, 0.443, 0.7794]]}, "structure_after_r2scan": {"lattice_angstrom": [[9.567, 5.524, 0.0], [-9.567, 5.524, 0.0], [0.0, 0.0, 44.59]], "sites_fractional": [["Ga", 0.9998, 0.506, 0.6278], ["Ga", 0.1658, 0.8361, 0.6292], ["Ga", 0.0013, 0.0021, 0.6295], ["Ga", 0.1698, 0.3352, 0.627], ["Ga", 0.3306, 0.6675, 0.6302], ["Ga", 0.3333, 0.1668, 0.6302], ["Ga", 0.4987, 0.5017, 0.6277], ["Ga", 0.6668, 0.8326, 0.6308], ["Ga", 0.4997, 0.0, 0.6302], ["Ga", 0.6673, 0.3317, 0.6297], ["Ga", 0.8287, 0.6668, 0.63], ["Ga", 0.8319, 0.1664, 0.6288], ["N", 0.1658, 0.6703, 0.6143], ["N", 0.334, 0.0005, 0.6151], ["N", 0.1672, 0.1664, 0.6144], ["N", 0.3342, 0.5043, 0.614], ["N", 0.5011, 0.833, 0.6161], ["N", 0.5007, 0.3339, 0.6159], ["N", 0.6666, 0.6692, 0.6145], ["N", 0.8328, 0.9996, 0.6157], ["N", 0.6666, 0.1665, 0.6145], ["N", 0.8309, 0.5018, 0.615], ["N", 0.9966, 0.8328, 0.6155], ["N", 0.9984, 0.3359, 0.615], ["Ga", 0.167, 0.6676, 0.5709], ["Ga", 0.3338, 0.0001, 0.5714], ["Ga", 0.1669, 0.1662, 0.571], ["Ga", 0.3337, 0.5014, 0.5707], ["Ga", 0.5005, 0.8334, 0.5719], ["Ga", 0.5001, 0.333, 0.5715], ["Ga", 0.6673, 0.6677, 0.571], ["Ga", 0.8331, 0.9996, 0.5715], ["Ga", 0.6665, 0.1665, 0.5711], ["Ga", 0.8327, 0.5004, 0.5712], ["Ga", 0.9994, 0.8329, 0.5715], ["Ga", 0.9994, 0.3336, 0.571], ["N", 0.0, 0.5, 0.5566], ["N", 0.1667, 0.8333, 0.5566], ["N", 0.0, 0.0, 0.5566], ["N", 0.1667, 0.3333, 0.5566], ["N", 0.3333, 0.6667, 0.5566], ["N", 0.3333, 0.1667, 0.5566], ["N", 0.5, 0.5, 0.5566], ["N", 0.6667, 0.8333, 0.5566], ["N", 0.5, 0.0, 0.5566], ["N", 0.6667, 0.3333, 0.5566], ["N", 0.8333, 0.6667, 0.5566], ["N", 0.8333, 0.1667, 0.5566], ["Ga", 0.0, 0.5, 0.5127], ["Ga", 0.1667, 0.8333, 0.5127], ["Ga", 0.0, 0.0, 0.5127], ["Ga", 0.1667, 0.3333, 0.5127], ["Ga", 0.3333, 0.6667, 0.5127], ["Ga", 0.3333, 0.1667, 0.5127], ["Ga", 0.5, 0.5, 0.5127], ["Ga", 0.6667, 0.8333, 0.5127], ["Ga", 0.5, 0.0, 0.5127], ["Ga", 0.6667, 0.3333, 0.5127], ["Ga", 0.8333, 0.6667, 0.5127], ["Ga", 0.8333, 0.1667, 0.5127], ["N", 0.1667, 0.6667, 0.4984], ["N", 0.3333, 1.0, 0.4984], ["N", 0.1667, 0.1667, 0.4984], ["N", 0.3333, 0.5, 0.4984], ["N", 0.5, 0.8333, 0.4984], ["N", 0.5, 0.3333, 0.4984], ["N", 0.6667, 0.6667, 0.4984], ["N", 0.8333, 1.0, 0.4984], ["N", 0.6667, 0.1667, 0.4984], ["N", 0.8333, 0.5, 0.4984], ["N", 0.0, 0.8333, 0.4984], ["N", 1.0, 0.3333, 0.4984], ["Ga", 0.1667, 0.6667, 0.4545], ["Ga", 0.3333, 1.0, 0.4545], ["Ga", 0.1667, 0.1667, 0.4545], ["Ga", 0.3333, 0.5, 0.4545], ["Ga", 0.5, 0.8333, 0.4545], ["Ga", 0.5, 0.3333, 0.4545], ["Ga", 0.6667, 0.6667, 0.4545], ["Ga", 0.8333, 1.0, 0.4545], ["Ga", 0.6667, 0.1667, 0.4545], ["Ga", 0.8333, 0.5, 0.4545], ["Ga", 0.0, 0.8333, 0.4545], ["Ga", 1.0, 0.3333, 0.4545], ["N", 0.0, 0.5, 0.4401], ["N", 0.1667, 0.8333, 0.4401], ["N", 0.0, 0.0, 0.4401], ["N", 0.1667, 0.3333, 0.4401], ["N", 0.3333, 0.6667, 0.4401], ["N", 0.3333, 0.1667, 0.4401], ["N", 0.5, 0.5, 0.4401], ["N", 0.6667, 0.8333, 0.4401], ["N", 0.5, 0.0, 0.4401], ["N", 0.6667, 0.3333, 0.4401], ["N", 0.8333, 0.6667, 0.4401], ["N", 0.8333, 0.1667, 0.4401], ["Ga", 0.0, 0.5, 0.3963], ["Ga", 0.1667, 0.8333, 0.3963], ["Ga", 0.0, 0.0, 0.3963], ["Ga", 0.1667, 0.3333, 0.3963], ["Ga", 0.3333, 0.6667, 0.3963], ["Ga", 0.3333, 0.1667, 0.3963], ["Ga", 0.5, 0.5, 0.3963], ["Ga", 0.6667, 0.8333, 0.3963], ["Ga", 0.5, 0.0, 0.3963], ["Ga", 0.6667, 0.3333, 0.3963], ["Ga", 0.8333, 0.6667, 0.3963], ["Ga", 0.8333, 0.1667, 0.3963], ["N", 0.1667, 0.6667, 0.3819], ["N", 0.3333, 1.0, 0.3819], ["N", 0.1667, 0.1667, 0.3819], ["N", 0.3333, 0.5, 0.3819], ["N", 0.5, 0.8333, 0.3819], ["N", 0.5, 0.3333, 0.3819], ["N", 0.6667, 0.6667, 0.3819], ["N", 0.8333, 1.0, 0.3819], ["N", 0.6667, 0.1667, 0.3819], ["N", 0.8333, 0.5, 0.3819], ["N", 0.0, 0.8333, 0.3819], ["N", 1.0, 0.3333, 0.3819], ["H", 0.3333, 1.0, 0.359], ["H", 0.1667, 0.1667, 0.359], ["H", 0.3333, 0.5, 0.359], ["H", 0.5, 0.8333, 0.359], ["H", 0.6667, 0.6667, 0.359], ["H", 0.6667, 0.1667, 0.359], ["H", 0.8333, 0.5, 0.359], ["H", 0.0, 0.8333, 0.359], ["H", 1.0, 0.3333, 0.359], ["Ga", 0.9987, 0.4967, 0.9988], ["Ga", 0.1649, 0.829, 0.9985], ["Ga", 0.0021, 0.9962, 0.001], ["Ga", 0.1665, 0.3348, 0.0011], ["Ga", 0.3346, 0.667, 0.0006], ["Ga", 0.3344, 0.1682, 0.9982], ["Ga", 0.4966, 0.4949, 0.0009], ["Ga", 0.6692, 0.836, 0.0015], ["Ga", 0.5017, 0.0005, 0.9983], ["Ga", 0.6671, 0.3327, 0.9997], ["Ga", 0.8352, 0.6645, 0.0011], ["Ga", 0.8341, 0.1651, 0.0001], ["N", 0.1653, 0.6621, 0.0139], ["N", 0.3337, 0.0002, 0.0125], ["N", 0.1688, 0.1676, 0.0138], ["N", 0.3332, 0.5001, 0.0151], ["N", 0.5015, 0.8361, 0.0146], ["N", 0.5009, 0.3317, 0.0144], ["N", 0.6658, 0.6648, 0.0138], ["N", 0.8364, 0.0011, 0.0148], ["N", 0.6675, 0.1657, 0.0136], ["N", 0.8335, 0.4969, 0.0145], ["N", 0.0017, 0.829, 0.0154], ["N", 0.9986, 0.3314, 0.0144], ["Ga", 0.166, 0.666, 0.0577], ["Ga", 0.3333, 0.0, 0.0571], ["Ga", 0.1675, 0.1669, 0.0579], ["Ga", 0.3332, 0.5003, 0.0585], ["Ga", 0.5, 0.8343, 0.0582], ["Ga", 0.5, 0.3328, 0.0581], ["Ga", 0.6666, 0.6663, 0.0581], ["Ga", 0.8341, 0.0006, 0.0584], ["Ga", 0.6665, 0.1663, 0.0577], ["Ga", 0.8336, 0.4994, 0.0581], ["Ga", 0.0008, 0.8325, 0.0585], ["Ga", 0.9997, 0.3334, 0.0581], ["N", 0.0, 0.5, 0.0726], ["N", 0.1667, 0.8333, 0.0726], ["N", 0.0, 0.0, 0.0726], ["N", 0.1667, 0.3333, 0.0726], ["N", 0.3333, 0.6667, 0.0726], ["N", 0.3333, 0.1667, 0.0726], ["N", 0.5, 0.5, 0.0726], ["N", 0.6667, 0.8333, 0.0726], ["N", 0.5, 0.0, 0.0726], ["N", 0.6667, 0.3333, 0.0726], ["N", 0.8333, 0.6667, 0.0726], ["N", 0.8333, 0.1667, 0.0726], ["Ga", 0.0, 0.5, 0.1165], ["Ga", 0.1667, 0.8333, 0.1165], ["Ga", 0.0, 0.0, 0.1165], ["Ga", 0.1667, 0.3333, 0.1165], ["Ga", 0.3333, 0.6667, 0.1165], ["Ga", 0.3333, 0.1667, 0.1165], ["Ga", 0.5, 0.5, 0.1165], ["Ga", 0.6667, 0.8333, 0.1165], ["Ga", 0.5, 0.0, 0.1165], ["Ga", 0.6667, 0.3333, 0.1165], ["Ga", 0.8333, 0.6667, 0.1165], ["Ga", 0.8333, 0.1667, 0.1165], ["N", 0.1667, 0.6667, 0.1308], ["N", 0.3333, 1.0, 0.1308], ["N", 0.1667, 0.1667, 0.1308], ["N", 0.3333, 0.5, 0.1308], ["N", 0.5, 0.8333, 0.1308], ["N", 0.5, 0.3333, 0.1308], ["N", 0.6667, 0.6667, 0.1308], ["N", 0.8333, 1.0, 0.1308], ["N", 0.6667, 0.1667, 0.1308], ["N", 0.8333, 0.5, 0.1308], ["N", 0.0, 0.8333, 0.1308], ["N", 1.0, 0.3333, 0.1308], ["Ga", 0.1667, 0.6667, 0.1747], ["Ga", 0.3333, 1.0, 0.1747], ["Ga", 0.1667, 0.1667, 0.1747], ["Ga", 0.3333, 0.5, 0.1747], ["Ga", 0.5, 0.8333, 0.1747], ["Ga", 0.5, 0.3333, 0.1747], ["Ga", 0.6667, 0.6667, 0.1747], ["Ga", 0.8333, 1.0, 0.1747], ["Ga", 0.6667, 0.1667, 0.1747], ["Ga", 0.8333, 0.5, 0.1747], ["Ga", 0.0, 0.8333, 0.1747], ["Ga", 1.0, 0.3333, 0.1747], ["N", 0.0, 0.5, 0.1891], ["N", 0.1667, 0.8333, 0.1891], ["N", 0.0, 0.0, 0.1891], ["N", 0.1667, 0.3333, 0.1891], ["N", 0.3333, 0.6667, 0.1891], ["N", 0.3333, 0.1667, 0.1891], ["N", 0.5, 0.5, 0.1891], ["N", 0.6667, 0.8333, 0.1891], ["N", 0.5, 0.0, 0.1891], ["N", 0.6667, 0.3333, 0.1891], ["N", 0.8333, 0.6667, 0.1891], ["N", 0.8333, 0.1667, 0.1891], ["Ga", 0.0, 0.5, 0.233], ["Ga", 0.1667, 0.8333, 0.233], ["Ga", 0.0, 0.0, 0.233], ["Ga", 0.1667, 0.3333, 0.233], ["Ga", 0.3333, 0.6667, 0.233], ["Ga", 0.3333, 0.1667, 0.233], ["Ga", 0.5, 0.5, 0.233], ["Ga", 0.6667, 0.8333, 0.233], ["Ga", 0.5, 0.0, 0.233], ["Ga", 0.6667, 0.3333, 0.233], ["Ga", 0.8333, 0.6667, 0.233], ["Ga", 0.8333, 0.1667, 0.233], ["N", 0.1667, 0.6667, 0.2473], ["N", 0.3333, 1.0, 0.2473], ["N", 0.1667, 0.1667, 0.2473], ["N", 0.3333, 0.5, 0.2473], ["N", 0.5, 0.8333, 0.2473], ["N", 0.5, 0.3333, 0.2473], ["N", 0.6667, 0.6667, 0.2473], ["N", 0.8333, 1.0, 0.2473], ["N", 0.6667, 0.1667, 0.2473], ["N", 0.8333, 0.5, 0.2473], ["N", 0.0, 0.8333, 0.2473], ["N", 1.0, 0.3333, 0.2473], ["H", 0.3333, 1.0, 0.2702], ["H", 0.1667, 0.1667, 0.2702], ["H", 0.3333, 0.5, 0.2702], ["H", 0.5, 0.8333, 0.2702], ["H", 0.6667, 0.6667, 0.2702], ["H", 0.6667, 0.1667, 0.2702], ["H", 0.8333, 0.5, 0.2702], ["H", 0.0, 0.8333, 0.2702], ["H", 1.0, 0.3333, 0.2702], ["O", 0.003, 0.1994, 0.718], ["O", 0.1498, 0.125, 0.8594], ["O", 0.4799, 0.6247, 0.724], ["Zr", 0.5904, 0.7822, 0.8166], ["Zr", 0.5249, 0.666, 0.9366], ["O", 0.2102, 0.898, 0.7268], ["O", 0.3161, 0.7574, 0.7347], ["O", 0.1602, 0.3436, 0.9593], ["O", 0.6128, 0.1094, 0.9017], ["O", 0.8659, 0.871, 0.861], ["O", 0.6674, 0.3609, 0.9011], ["O", 0.7155, 0.0257, 0.7221], ["O", 0.5135, 0.0101, 0.9557], ["Zr", 0.906, 0.8243, 0.9309], ["O", 0.3553, 0.941, 0.7883], ["O", 0.3767, 0.5178, 0.9063], ["O", 0.4651, 0.4836, 0.9594], ["O", 0.2877, 0.1961, 0.7326], ["Zr", 0.4523, 0.9859, 0.8282], ["Zr", 0.1754, 0.0188, 0.6968], ["O", 0.819, 0.2983, 0.8297], ["Zr", 0.8529, 0.9866, 0.703], ["O", 0.4456, 0.817, 0.8461], ["O", 0.8416, 0.1655, 0.6712], ["O", 0.9221, 0.4096, 0.9021], ["Zr", 0.9901, 0.3063, 0.9307], ["O", 0.8361, 0.1599, 0.9573], ["O", 0.1687, 0.3471, 0.6672], ["Zr", 0.856, 0.1549, 0.8065], ["O", 0.8396, 0.6505, 0.9598], ["O", 0.6734, 0.8421, 0.9599], ["Nb", 0.9696, 0.0609, 0.8782], ["Zr", 0.6916, 0.0025, 0.9267], ["Zr", 0.6622, 0.1446, 0.6986], ["O", 0.2664, 0.3892, 0.763], ["O", 0.5199, 0.8233, 0.9113], ["O", 0.4429, 0.6849, 0.7886], ["O", 0.9789, 0.2946, 0.7741], ["O", 0.1059, 0.2304, 0.9084], ["O", 0.9251, 0.1298, 0.8441], ["O", 0.8444, 0.3432, 0.7187], ["O", 0.8426, 0.9555, 0.9135], ["O", 0.1752, 0.8054, 0.9582], ["O", 0.0221, 0.9968, 0.7315], ["Zr", 0.7587, 0.2687, 0.8758], ["O", 0.3197, 0.1524, 0.6709], ["O", 0.6891, 0.8247, 0.6735], ["O", 0.2838, 0.9636, 0.8504], ["Zr", 0.3009, 0.3291, 0.9301], ["O", 0.5257, 0.0189, 0.6705], ["Nb", 0.2444, 0.0495, 0.8815], ["Zr", 0.8306, 0.4956, 0.9302], ["O", 0.9979, 0.5188, 0.6706], ["O", 0.3761, 0.2349, 0.8994], ["O", 0.0057, 0.0011, 0.6714], ["O", 0.5415, 0.1896, 0.729], ["O", 0.355, 0.2002, 0.9567], ["O", 0.8529, 0.1598, 0.896], ["O", 0.0013, 0.9618, 0.9618], ["O", 0.9842, 0.6215, 0.7251], ["O", 0.9555, 0.0512, 0.7836], ["Zr", 0.7453, 0.6682, 0.8697], ["O", 0.5162, 0.3214, 0.7813], ["O", 0.6525, 0.9971, 0.8099], ["O", 0.0729, 0.9501, 0.9017], ["O", 0.1506, 0.6217, 0.7763], ["O", 0.0463, 0.8128, 0.7777], ["O", 0.1378, 0.4958, 0.7225], ["Zr", 0.969, 0.4619, 0.756], ["O", 0.1558, 0.8445, 0.671], ["O", 0.3018, 0.681, 0.6699], ["O", 0.2458, 0.5163, 0.8488], ["Nb", 0.6184, 0.6491, 0.6981], ["O", 0.3425, 0.9962, 0.9115], ["Zr", 0.8176, 0.5017, 0.6971], ["Zr", 0.51, 0.1898, 0.9277], ["O", 0.6635, 0.3323, 0.9579], ["O", 0.7769, 0.7913, 0.7266], ["Nb", 0.4823, 0.3061, 0.7407], ["Zr", 0.103, 0.202, 0.7543], ["Zr", 0.3236, 0.5865, 0.7538], ["O", 0.5085, 0.5333, 0.6683], ["O", 0.7982, 0.641, 0.6717], ["Zr", 0.679, 0.3682, 0.8128], ["O", 0.8914, 0.6582, 0.901], ["O", 0.7258, 0.5124, 0.842], ["O", 0.364, 0.6881, 0.9597], ["O", 0.6281, 0.4784, 0.7197], ["Nb", 0.3621, 0.6411, 0.8726], ["Zr", 0.1854, 0.7066, 0.6982], ["Zr", 0.3237, 0.819, 0.932], ["O", 0.6837, 0.6792, 0.9122], ["Nb", 0.21, 0.8134, 0.7643], ["O", 0.6953, 0.3283, 0.6708], ["Zr", 0.0266, 0.3526, 0.6899], ["Zr", 0.8961, 0.8541, 0.7666], ["O", 0.5668, 0.187, 0.8405], ["O", 0.563, 0.6652, 0.8547], ["O", 0.7452, 0.7707, 0.7966], ["O", 0.9712, 0.4625, 0.9575], ["O", 0.2491, 0.687, 0.8971], ["O", 0.8101, 0.4442, 0.7789]]}, "definitions": "The barrier for holes is the channel's valence edge less the insulator's, and that for electrons is the insulator's conduction edge less the channel's. By our own rule, the glass's valence edge passes over one filled level for every 20 anions, which in oxides usually puts it 0.2 to 0.7 eV under the highest, and with nitrogen can put it further. Its conduction edge passes over up to as many empty levels that are spread over fewer than ten atoms.", "run_times": ["r²SCAN and HSE06 on the channel's crystal (4 atoms): 11 s on 16 vCPUs (Intel Xeon).", "melt, quench and vibrations of the glass with PET-MAD, 6 runs (93 atoms): 754 to 887 s each on 4 vCPUs (Intel Xeon).", "r²SCAN relaxation of the glass in the DFT code, 6 runs (93 atoms): 118 to 529 s each on 16 vCPUs (AMD EPYC, Intel Xeon).", "levels of the glass in the DFT code, once with HSE06 and twice with dielectric-dependent PBE0, 6 runs (93 atoms): 171 to 803 s each on 16 vCPUs (AMD EPYC, Intel Xeon).", "melt and quench of the insulator on the channel with PET-MAD, 10 runs (270 atoms): 630 to 1,645 s each on 16 vCPUs (AMD EPYC, Intel Xeon).", "r²SCAN relaxation of the stack in the DFT code, 10 runs (360 atoms): 341 to 605 s each on 16 vCPUs (AMD EPYC, Intel Xeon)."]}